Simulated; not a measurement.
{"formula": "PtSnSe", "space_group": "Pca2_1", "property": "surface energy and band edges", "of": {"face": "(0 2 1)", "terminations": ["half a plane of Pt, with half a plane of Se at 0.41 Å, half a plane of Sn at 1.06 Å, half a plane of Pt at 1.42 Å, half a plane of Se at 1.82 Å and Sn at 2.49 Å beneath it as cut", "half a plane of Se, with half a plane of Pt at 0.32 Å, half a plane of Sn at 0.70 Å, half a plane of Se at 1.41 Å, half a plane of Pt at 1.73 Å and Sn at 2.12 Å beneath it as cut"]}, "method": {"name": "r²SCAN on a slab", "program": "dft"}, "notes": ["The cut isn't flat, but goes round some atoms.", "The cut breaks 10.1 Pt–Se (2.61 Å), 2.2 Pt–Sn (2.64 Å) and 1.1 Sn–Se (2.66 Å) bonds per nm², for the two new faces together.", "The slab's two sides differ, so its energy and stress are their means, and any pair of numbers is in the order of the terminations.", "The slab is bare and stoichiometric. A learned potential (PET-OMat) chose its cut.", "The values leave out spin–orbit coupling."], "caution": "Some of these results are doubtful; see the notes after them.", "values": {"mean_surface_energy_J_per_m2": null, "ionisation_energy_eV": null, "electron_affinity_eV": null}, "structure": {"cell": {"a": 6.319, "b": 6.335, "c": 6.297}, "sites": [["Pt", "4a", 0.0009, 0.2457, 0], ["Sn", "4a", 0.1207, 0.6276, 0.1201], ["Se", "4a", 0.1223, 0.1286, 0.3783]], "relaxed_in": "r²SCAN", "starting_structure": "a calculated one from the Materials Cloud three-dimensional crystals database, as copied in the data set Massive Atomic Diversity", "slab": {"atoms": 72, "thickness_A": 17.0, "surface_cell": {"a": 6.32, "b": 14.1, "gamma": 90.0}}}, "ground_state": {"method": "r²SCAN", "program": "dft", "energy_above_hull_meV_per_atom": 0, "magnetic_order": "none"}, "notes_on_the_results": {"notes": ["As cut, the slab has an electric field inside, from a polar cut or from charge that passes between its sides, and it wasn't relaxed. Another termination of this face needn't have one. Such a field tilts a slab's levels, and makes its energy depend on its thickness. So its figures are unreliable, and none is given as a value.", "The remaining notes are on the crystal's structure and ground state.", "In r²SCAN, a gap as narrow as this crystal's is often half the real one, or less."], "on_the_method": {"known_error": "None applies, since it gives no value."}}, "run_times": {"this_property": ["The learned potential PET-OMat, first guess at the structure, which DFT may not use (12 atoms): 8 s on 4 vCPUs (AMD EPYC).", "The learned potential PET-OMat, screening and relaxations of candidate slabs, 3 runs (at most 128 atoms): from 67 s (1 face) to 3.8 min (12 faces) on 16 vCPUs, summing to 7.2 min.", "r²SCAN relaxation in a fixed cell, 8 runs (cell with vacuum): from 32 s (24 atoms, 16 k-points, 5 steps) to 6.0 min (72 atoms, 18 k-points, 7 steps) on 16 vCPUs (AMD EPYC), summing to 17 min.", "r²SCAN single point, 5 runs: from 22 s (24 atoms, 9 k-points, cell with vacuum) to 57 s (24 atoms, 25 k-points, cell with vacuum) on 4 vCPUs (AMD EPYC), summing to 3.5 min.", "r²SCAN single point, 12 runs: from 29 s (36 atoms, 25 k-points, cell with vacuum) to 5.0 min (72 atoms, 36 k-points, cell with vacuum) on 16 vCPUs (AMD EPYC), summing to 24 min.", "r²SCAN single point with band energies (36 atoms, 25 k-points, bands at 16 k-points, cell with vacuum): 67 s on 16 vCPUs (AMD EPYC).", "r²SCAN single point with band energies, 2 runs (12 atoms, bands at 1 k-point): 13 s (54 k-points) and 39 s (5×5×5 k-mesh) on 4 vCPUs (AMD EPYC).", "HSE06 single point with band energies, 2 runs (12 atoms, 54 k-points): 43 s (bands at 1 k-point) and 66 s (bands at 6 k-points) on 16 vCPUs (AMD EPYC).", "HSE06 single point (12 atoms, 54 k-points): 62 s on 16 vCPUs (AMD EPYC).", "HSE06 single point, 3 runs (cell with vacuum): from 49 s (24 atoms, 9 k-points) to 11 min (48 atoms, 8 k-points) on 16 vCPUs (AMD EPYC), summing to 14 min.", "Together these used 18 vCPU-hours.", "These runs were for 4 cuts of its faces together."]}}